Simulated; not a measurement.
{"title": "On SrF₂(111), one Sr atom takes 2 H in exchange for the surface's halide", "sort": "ligand exchange", "process": "A model of a step in thermal atomic layer etching. Materials and reagents are varied systematically, so this pair needn't be a known or workable etch.", "surface": "SrF₂(111). The reacting atom is one of the top Sr atoms, chosen for its low coordination. It starts with 7 F as neighbours, of which no F is terminal.", "notation": "Each energy is that of its equation's right side less the left, so it's negative where energy is released. What isn't in square brackets is a gas.", "series": [{"series": "On fluorides and fluorinated surfaces, a metal atom takes 2 H in exchange for the surface's halide", "what_changes": "the surface", "here": "SrF₂(111)"}, {"series": "On the (111) face of a fluorite difluoride, a metal atom takes 2 H in exchange for the surface's halide", "what_changes": "the compound", "here": "SrF₂"}, {"series": "On SrF₂(111), one Sr atom takes 2 of an anionic ligand in exchange for the surface's halide", "what_changes": "the ligand", "here": "H"}, {"series": "On SrF₂(111), one Sr atom takes one H after another", "what_changes": "their number", "here": 2}, {"series": "On fluorides and fluorinated surfaces, a metal atom takes as many H as its valence", "what_changes": "the surface", "here": "SrF₂(111)"}], "method": {"slab": "The slab was cut from the crystal, at r²SCAN+rVV10's lattice, as a stoichiometric and nonpolar one whose ending the learned potential PET-MAD chose. Both its sides were relaxed in r²SCAN+rVV10 before its lowest atoms were held. For this record DFT relaxed all but the 18 held atoms of the slab's 81 (Sr₂₇F₅₄), in a periodic cell of 12.23 by 12.23 Å at 60° (1.29 nm²) that is 27.5 Å high.", "dft": "Plane-wave PAW DFT in our DFT code, with a cutoff of 570 eV (around which the plane waves fade out), the Γ point alone, Gaussian smearing of 0.02 eV and a dipole correction. Each gas is one molecule in a box, at the same cutoff. Structures were converged on r²SCAN+rVV10's own forces, to 0.03 eV/Å unless a doubt says otherwise, by our optimiser, in which a learned potential only chooses the next point. Each energy is then a single point with a search for lower electronic states, magnetic ones included. The values in HSE06-D3(BJ), rev-vdW-DF2, RPBE and ωB97M-V are such single points on r²SCAN+rVV10's structures, and not those methods' own minima or saddles. RPBE has no dispersion term, so can put a state that dispersion binds, as it does a large adsorbed molecule, far too high.", "search": "Each changed surface was searched with the potential PET-MAD-S 1.6, learned from r²SCAN without spin, with D3(BJ) added, in 144 to 480 relaxations from random starts, short hot dynamics, ligands placed anew and hops of anions. Only forms in which every ligand is whole and bonded to the reacting atom, and no other metal atom has moved by over 1.6 Å, were counted. Those counts include a deeper search, from new starts and with more moves of anions, for the surface with 2 H on its Sr atom and 2 F fewer and the surface without its Sr atom and 2 F. The vacancy was also searched without the limit on moves, which gained 0.1 eV at most. Molecules' shapes and spins were searched with the learned potential OrbMol-v2. DFT relaxed the lowest one or few of each, and its own lowest is given. A lower form may exist.", "crystal": "The bulk crystal is SrF₂ in the space group Fm-3m, relaxed in r²SCAN+rVV10, with a 6×6×6 mesh of k-points."}, "known_errors": ["This sort missed our check against the temperatures at which chlorosilanes and TiCl₄ begin to etch fluoride powders, which tests only an order. Over 17 cases, the energy of an atom's whole removal from one flat face in r²SCAN+rVV10 put 28 of 38 like pairs (74%) in the measured order, where the mark was 75% and chance gives 50%. Those cases rest on seven slabs, and no other ligand or sort of surface was tested.", "A search with twice the effort and another seed led DFT to a form of one of the changed surfaces over 0.1 eV lower in 11 of 46 repeated cases (by up to 1.33 eV). Those repeats were made without any deeper search. On halides, slabs with 1.5 to 2.1 times the atoms changed 12 cases' energies by 0.076 eV on average (2.1% of their mean size), and by at most 0.22. VASP, on the same structures and where it found the same total moments, changed 26 cases' energies by 0.035 eV on average (1.3% of their mean size), and by at most 0.18. A finer k-mesh changed 24 cases' energies by 0.007 eV on average (0.2% of their mean size), and by at most 0.08.", "With two or more ligands on the atom, one search alone can miss a far lower form. ", "Molecules and crystals passed our check of the changes between like cases, against measured or tabulated enthalpies, which include the vibrations that these energies lack. r²SCAN+rVV10's mean errors, with their shares of the enthalpies' mean size, were 0.17 eV (5%) for 19 sublimations of halides, 0.10 eV (9%) for 13 gaseous dimers and adducts, 0.31 eV (33%) for 9 gas reactions that each exchange two to four F for Cl (half of it from InF₃ alone) and 0.33 eV (35%) for 4 reactions that form gaseous acetylacetonates. In the first two groups its values mostly lie above the enthalpies. On r²SCAN+rVV10's structures the four shares were 4, 8, 50 and 52% in HSE06-D3(BJ); 11, 10, 39 and 46% in rev-vdW-DF2; 43, 42, 41 and 53% in RPBE; 4, 5, 35 and 24% in ωB97M-V.", "Energies are electronic ones, extrapolated to no smearing, with no zero-point, thermal or entropy terms and no spin–orbit coupling. They hold for this slab and coverage, and the slab's size wasn't varied for this case.", "These are differences between minima. No barrier was calculated, nor any decomposition of the ligands, and each gas is the one written molecule, though some would condense or form larger ones."], "values": [{"quantity": "energy to take up the last ligand from its acid", "definition": "[the surface with 1 H on its Sr atom and 1 F fewer] + H₂ → [the surface with 2 H on its Sr atom and 2 F fewer] + HF", "eV": {"r²SCAN+rVV10": 2.53, "HSE06-D3(BJ)": 2.32, "rev-vdW-DF2": 2.46, "RPBE": 2.31, "ωB97M-V": 2.4}, "agreement": "The 4 methods with dispersion agree on the sign, and span 0.21 eV, or 8% of r²SCAN+rVV10's value. RPBE, without dispersion, has the same sign as r²SCAN+rVV10."}, {"quantity": "energy for the atom to leave with its ligands", "definition": "[the surface with 2 H on its Sr atom and 2 F fewer] → [the surface without its Sr atom and 2 F] + SrH₂", "eV": {"r²SCAN+rVV10": 6.41, "HSE06-D3(BJ)": 6.35, "rev-vdW-DF2": 5.91, "RPBE": 4.87, "ωB97M-V": 6.46}, "agreement": "The 4 methods with dispersion agree on the sign, and span 0.55 eV, or 9% of r²SCAN+rVV10's value. RPBE, without dispersion, has the same sign as r²SCAN+rVV10."}, {"quantity": "energy for the atom to leave as its plain halide", "definition": "[the starting surface] → [the surface without its Sr atom and 2 F] + SrF₂", "eV": {"r²SCAN+rVV10": 6.8, "HSE06-D3(BJ)": 6.65, "rev-vdW-DF2": 6.22, "RPBE": 5.05, "ωB97M-V": 6.88}, "agreement": "The 4 methods with dispersion agree on the sign, and span 0.66 eV, or 10% of r²SCAN+rVV10's value. RPBE, without dispersion, has the same sign as r²SCAN+rVV10."}, {"quantity": "energy of the whole removal from this site", "definition": "[the starting surface] + 2 H₂ → [the surface without its Sr atom and 2 F] + SrH₂ + 2 HF", "eV": {"r²SCAN+rVV10": 11.46, "HSE06-D3(BJ)": 10.97, "rev-vdW-DF2": 10.81, "RPBE": 9.48, "ωB97M-V": 11.25}, "agreement": "The 4 methods with dispersion agree on the sign, and span 0.65 eV, or 6% of r²SCAN+rVV10's value. RPBE, without dispersion, has the same sign as r²SCAN+rVV10."}, {"quantity": "energy of the whole removal from the bulk crystal", "definition": "[one Sr atom's share of the bulk crystal] + 2 H₂ → SrH₂ + 2 HF", "eV": {"r²SCAN+rVV10": 9.3, "HSE06-D3(BJ)": 8.9, "rev-vdW-DF2": 8.79, "RPBE": 7.72, "ωB97M-V": 9.01}, "agreement": "The 4 methods with dispersion agree on the sign, and span 0.51 eV, or 5% of r²SCAN+rVV10's value. RPBE, without dispersion, has the same sign as r²SCAN+rVV10."}, {"quantity": "energy to take up the last ligand from another reagent", "definition": "[the surface with 1 H on its Sr atom and 1 F fewer] + SiH₄ → [the surface with 2 H on its Sr atom and 2 F fewer] + SiH₃F", "eV": {"r²SCAN+rVV10": 1.37, "HSE06-D3(BJ)": 1.32, "rev-vdW-DF2": 1.35, "RPBE": 1.34, "ωB97M-V": 1.3}, "agreement": "The 4 methods with dispersion agree on the sign, and span 0.07 eV, or 5% of r²SCAN+rVV10's value. RPBE, without dispersion, has the same sign as r²SCAN+rVV10."}, {"quantity": "energy of the whole removal from this site by that reagent", "definition": "[the starting surface] + 2 SiH₄ → [the surface without its Sr atom and 2 F] + SrH₂ + 2 SiH₃F", "eV": {"r²SCAN+rVV10": 9.14, "HSE06-D3(BJ)": 8.97, "rev-vdW-DF2": 8.61, "RPBE": 7.53, "ωB97M-V": 9.05}, "agreement": "The 4 methods with dispersion agree on the sign, and span 0.53 eV, or 6% of r²SCAN+rVV10's value. RPBE, without dispersion, has the same sign as r²SCAN+rVV10."}], "states": {"about": "All of these are r²SCAN+rVV10's, unless a key names another method. An atom's number is its place in the cell, and a bonded neighbour is any atom within about 1.3 times the sum of the covalent radii. A slab's gap and edges are those of the whole thin slab at its k-points, surface states and underside included, so they aren't the material's own. Where a molecule has no bound empty level, its LUMO is a state of its box. The dipole is the whole cell's, and is positive where its positive end is on top. Numbers differ from state to state. Positions are those of the reacting atom, its ligands and their bonded neighbours, or of the atoms around a vacancy, with the vacuum along +z.", "each": [{"state": "the starting surface", "formula": "Sr₂₇F₅₄", "bonded_neighbours_Å": {"Sr21": "F45 2.47, F70 2.49, F71 2.49, F65 2.49, F43 2.50, F63 2.50, F44 2.50"}, "bonds_that_tie_it_to_the_surface_Å": {"Sr21": [2.47, 2.49, 2.49, 2.49, 2.5, 2.5, 2.5]}, "bader_charges_e": {"Sr21": 1.72}, "gap_eV": {"r²SCAN+rVV10": 7.2, "HSE06-D3(BJ)": 8.32}, "band_edges_from_the_vacuum_eV": {"r²SCAN+rVV10": {"highest_filled": -8.15, "lowest_empty": -0.95}, "HSE06-D3(BJ)": {"highest_filled": -9.22, "lowest_empty": -0.9}}, "dipole_e_Å": 0.0, "positions_Å": "Sr21 10.19 3.53 13.45; F43 10.19 1.17 12.61; F44 12.23 4.70 12.61; F45 10.19 3.53 10.98; F63 8.15 4.70 12.61; F65 12.23 2.35 14.26; F70 10.19 5.88 14.25; F71 8.15 2.35 14.26"}, {"state": "the surface with 1 H on its Sr atom and 1 F fewer", "formula": "Sr₂₇HF₅₃", "other_starts_relaxed_by_dft_lie_higher_by_eV": [0.12], "bonded_neighbours_Å": {"Sr21": "F45 2.47, F65 2.48, F70 2.48, F43 2.49, F44 2.50, F63 2.50, H81 2.56"}, "bonds_that_tie_it_to_the_surface_Å": {"Sr21": [2.47, 2.48, 2.48, 2.49, 2.5, 2.5]}, "ligands'_bonds_to_metal_atoms_Å": ["H: H81–Sr20 2.56, H81–Sr21 2.56, H81–Sr22 2.56"], "rise_from_its_starting_place_Å": 0.0, "bader_charges_e": {"Sr21": 1.7, "H81": -0.77}, "gap_eV": {"r²SCAN+rVV10": 4.49, "HSE06-D3(BJ)": 5.03}, "dipole_e_Å": -0.08}, {"state": "the surface with 2 H on its Sr atom and 2 F fewer", "formula": "Sr₂₇H₂F₅₂", "other_starts_relaxed_by_dft_lie_higher_by_eV": [0.11, 0.11, 0.24], "bonded_neighbours_Å": {"Sr21": "F69 2.47, F45 2.48, F43 2.49, F63 2.49, F44 2.50, H80 2.55, H81 2.55"}, "bonds_that_tie_it_to_the_surface_Å": {"Sr21": [2.47, 2.48, 2.49, 2.49, 2.5]}, "ligands'_bonds_to_metal_atoms_Å": ["H: H80–Sr20 2.55, H80–Sr21 2.55, H80–Sr22 2.56", "H: H81–Sr21 2.55, H81–Sr25 2.56, H81–Sr27 2.54"], "rise_from_its_starting_place_Å": 0.0, "bader_charges_e": {"Sr21": 1.67, "H80": -0.77, "H81": -0.77, "sum over the ligands": -1.55}, "gap_eV": {"r²SCAN+rVV10": 4.45, "HSE06-D3(BJ)": 4.99}, "band_edges_from_the_vacuum_eV": {"r²SCAN+rVV10": {"highest_filled": -5.51, "lowest_empty": -1.06}, "HSE06-D3(BJ)": {"highest_filled": -6.01, "lowest_empty": -1.02}}, "dipole_e_Å": -0.13, "positions_Å": "Sr20 8.13 7.07 13.45; Sr21 10.17 3.51 13.45; Sr22 12.25 7.07 13.45; Sr25 14.28 3.54 13.45; Sr27 12.23 -0.03 13.45; F43 10.21 1.18 12.61; F44 12.21 4.69 12.63; F45 10.18 3.53 10.98; F63 8.16 4.72 12.61; F69 8.14 2.35 14.24; H80 10.18 5.89 14.39; H81 12.23 2.34 14.39"}, {"state": "H₂", "formula": "H₂", "bonded_neighbours_Å": {"H1": "H2 0.74"}, "bader_charges_e": {"H1": 0.0, "H2": 0.0}}, {"state": "HF", "formula": "HF", "bonded_neighbours_Å": {"H1": "F2 0.92"}, "bader_charges_e": {"H1": 0.72, "F2": -0.72}}, {"state": "the surface without its Sr atom and 2 F", "formula": "Sr₂₆F₅₂", "other_starts_relaxed_by_dft_lie_higher_by_eV": [0.28, 0.48], "bonded_neighbours_Å": {"F62": "Sr20 2.35, Sr19 2.44, Sr18 2.46", "F42": "Sr26 2.36, Sr23 2.44, Sr8 2.46", "F43": "Sr21 2.41, Sr24 2.41, Sr9 2.51", "F44": "Sr9 2.38, Sr18 2.38, Sr8 2.38", "F68": "Sr19 2.34, Sr23 2.34", "Sr20": "F62 2.35, F50 2.39, F51 2.41, F69 2.43, F52 2.46, F65 2.49", "Sr26": "F42 2.36, F50 2.38, F53 2.41, F63 2.43, F56 2.46, F65 2.48", "Sr24": "F58 2.36, F61 2.40, F43 2.41, F67 2.44, F56 2.46, F64 2.47"}, "gap_eV": {"r²SCAN+rVV10": 5.98, "HSE06-D3(BJ)": 7.01}, "dipole_e_Å": 0.24, "positions_Å": "Sr20 8.00 7.05 13.36; Sr24 8.29 14.25 13.37; Sr26 6.03 10.44 13.36; F42 4.12 11.61 12.62; F43 6.28 15.40 12.67; F44 10.20 3.54 10.73; F62 8.04 4.81 12.62; F68 7.66 2.07 14.63"}, {"state": "SrH₂", "formula": "SrH₂", "bonded_neighbours_Å": {"Sr1": "H2 2.16, H3 2.16"}, "bader_charges_e": {"Sr1": 1.53, "H2": -0.77, "H3": -0.77}, "homo_lumo_gap_eV": {"r²SCAN+rVV10": 2.9, "HSE06-D3(BJ)": 3.09}, "positions_Å": "Sr1 8.37 7.55 8.63; H2 9.11 6.97 6.69; H3 6.96 9.15 8.96"}, {"state": "SrF₂", "formula": "SrF₂", "bonded_neighbours_Å": {"Sr1": "F3 2.11, F2 2.11"}, "bader_charges_e": {"Sr1": 1.68, "F3": -0.84}}, {"state": "SiH₄", "formula": "SiH₄", "bonded_neighbours_Å": {"Si1": "H2 1.48, H4 1.48, H3 1.48, H5 1.48"}, "bader_charges_e": {"Si1": 2.77, "H5": -0.69}}, {"state": "SiH₃F", "formula": "SiH₃F", "bonded_neighbours_Å": {"Si1": "H3 1.48, H2 1.48, H4 1.48, F5 1.60"}, "bader_charges_e": {"Si1": 2.96, "H4": -0.7, "F5": -0.87}}]}, "run_times": ["r²SCAN+rVV10 relaxation in our DFT code, with the learned potential PET-MAD choosing the steps, 13 runs (78 to 81 atoms): 25 to 108 s each on 16 vCPUs (AMD EPYC, Intel Xeon).", "r²SCAN+rVV10 single point in our DFT code, with a search for lower electronic states, 13 runs (78 to 81 atoms): 33 to 182 s each on 16 vCPUs (AMD EPYC, Intel Xeon).", "search for low forms with the learned potential PET-MAD and D3(BJ), 7 runs (78 to 81 atoms): 867 to 2,594 s each on 16 vCPUs (AMD EPYC, Intel Xeon).", "search for low forms with the learned potential PET-MAD and D3(BJ) (81 atoms): 1,567 s on 32 vCPUs (AMD EPYC).", "rev-vdW-DF2 single point in our DFT code, with a search for lower electronic states, 5 runs (78 to 81 atoms): 29 to 59 s each on 16 vCPUs (AMD EPYC, AMD EPYC 9755).", "RPBE single point in our DFT code, with a search for lower electronic states, 5 runs (78 to 81 atoms): 20 to 44 s each on 16 vCPUs (AMD EPYC, Intel Xeon).", "HSE06-D3(BJ) single point in our DFT code, with a search for lower electronic states, 3 runs (78 to 81 atoms): 13 to 14 s each on one H200.", "ωB97M-V single point in our DFT code, with a search for lower electronic states, 2 runs (78 to 81 atoms): 20 to 23 s each on one H200.", "HSE06-D3(BJ) single point in our DFT code, with a search for lower electronic states, 2 runs (81 atoms): 12 to 14 s each on one H100.", "ωB97M-V single point in our DFT code, with a search for lower electronic states, 3 runs (78 to 81 atoms): 22 to 29 s each on one H100.", "search for a molecule's low forms with the learned potential OrbMol-v2, 6 runs (2 to 5 atoms): 8 to 21 s each on 8 vCPUs (AMD EPYC, Intel Xeon).", "r²SCAN+rVV10 relaxation of a molecule in our DFT code, with the learned potential OrbMol-v2 choosing the steps, 6 runs (2 to 5 atoms): 10 to 46 s each on 16 vCPUs (AMD EPYC).", "r²SCAN+rVV10 single point of a molecule in our DFT code, with a search for lower electronic states, 6 runs (2 to 5 atoms): 29 to 95 s each on 8 vCPUs (AMD EPYC, AMD EPYC 9755).", "rev-vdW-DF2 single point of a molecule in our DFT code, with a search for lower electronic states, 6 runs (2 to 5 atoms): 16 to 54 s each on 8 vCPUs (AMD EPYC, AMD EPYC 9755).", "RPBE single point of a molecule in our DFT code, with a search for lower electronic states, 6 runs (2 to 5 atoms): 8 to 20 s each on 8 vCPUs (AMD EPYC, AMD EPYC 9755).", "HSE06-D3(BJ) single point of a molecule in our DFT code, with a search for lower electronic states, 6 runs (2 to 5 atoms): 19 to 126 s each on 8 vCPUs (AMD EPYC, Intel Xeon).", "ωB97M-V single point of a molecule in our DFT code, with a search for lower electronic states, 6 runs (2 to 5 atoms): 66 to 215 s each on 8 vCPUs (AMD EPYC, AMD EPYC 9755).", "r²SCAN+rVV10 single point of the bulk crystal in our DFT code, with a search for lower electronic states (3 atoms): 4 s on 16 vCPUs (AMD EPYC).", "rev-vdW-DF2 single point of the bulk crystal in our DFT code, with a search for lower electronic states (3 atoms): 4 s on 16 vCPUs (AMD EPYC).", "RPBE single point of the bulk crystal in our DFT code, with a search for lower electronic states (3 atoms): 3 s on 16 vCPUs (AMD EPYC).", "HSE06-D3(BJ) single point of the bulk crystal in our DFT code, with a search for lower electronic states (3 atoms): 30 s on 16 vCPUs (AMD EPYC).", "ωB97M-V single point of the bulk crystal in our DFT code, with a search for lower electronic states (3 atoms): 18 s on one H200."]}